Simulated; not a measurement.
{"formula": "Sc3Ni8Cu", "space_group": "R3m", "property": "relaxed structure and formation energy", "method": {"name": "r²SCAN", "program": "dft", "known_error": "On alloys and other crystals with few anions or none in our tests, it missed measured formation enthalpies by 0.05 eV per atom and volumes by 1.5% on average. Its competing phases and elements may have used any of our builds. Put on one zero, their energies agreed within 0.13 meV per atom in nine of ten, but about one magnetic run in fifty ended in another state."}, "notes": ["A learned potential took the relaxation's first steps, and DFT finished it. No distortion of lower symmetry was looked for, except any that an order of spins or orbitals brings, so the crystal may be unstable against one.", "The hull is built from a list of measured and predicted phases of these elements, in the same method. Most of those were relaxed by a learned potential and then loosely by DFT, which in a few left the potential's cell as it was.", "In our tests the cohesive energies of 22 transition metals missed by 0.4 eV per atom on average, and a compound carries its elements' errors in proportion.", "The states at the Fermi level are averaged over about 0.1 eV.", "A label such as Sc1 counts that element's sites, in the structure's order.", "The formation energy is relative to hcp Sc (ferromagnetic in r²SCAN, unlike the real metal; the moments lower that metal by about 40 meV per Sc atom), ferromagnetic fcc Ni and fcc Cu.", "Our list of phases has no other structure of this formula, so none was compared."], "structure": {"cell": {"a": 4.77, "c": 23.455}, "sites": [["Sc", "3a", 0, 0, 0], ["Sc", "3a", 0, 0, 0.1302], ["Sc", "3a", 0, 0, 0.5164], ["Ni", "3a", 0, 0, 0.3189], ["Ni", "3a", 0, 0, 0.8189], ["Ni", "9b", 0.1675, 0.8325, 0.402], ["Ni", "9b", 0.1681, 0.8319, 0.9027], ["Cu", "3a", 0, 0, 0.6355]], "relaxed_in": "r²SCAN", "before_relaxation": {"source": "a calculated one from the Alexandria database", "space_group": "R3m", "cell": {"a": 4.823, "c": 23.652}, "sites": [["Sc", "3a", 0, 0, 0], ["Sc", "3a", 0, 0, 0.1301], ["Sc", "3a", 0, 0, 0.5161], ["Ni", "3a", 0, 0, 0.3188], ["Ni", "3a", 0, 0, 0.8188], ["Ni", "9b", 0.1674, 0.8326, 0.402], ["Ni", "9b", 0.1679, 0.8321, 0.9024], ["Cu", "3a", 0, 0, 0.6355]]}}, "values": {"formation_energy_eV_per_atom": -0.396, "energy_above_hull_meV_per_atom": 0, "cohesive_energy_eV_per_atom": 4.83, "band_gap_eV": 0.0, "states_at_fermi_level_per_eV_per_atom": 0.72, "unenhanced_sommerfeld_coefficient_mJ_per_K2_per_mol_of_atoms": 1.7, "density_g_per_cm3": 7.2, "volume_Å3_per_atom": 12.84, "magnetic_order": "none", "dimensions_of_bonding": 3, "is_polar": true, "nearest_neighbours_Å": {"Ni–Ni": 2.36, "Sc–Ni": 2.67, "Ni–Cu": 2.71}, "neighbours": {"Sc1": "12 Ni (3 at 2.67, 3 at 2.77 and 6 at 2.88 Å), 3 Cu at 2.85 Å and 1 Sc at 3.05 Å", "Sc2": "12 Ni (6 at 2.79, 3 at 2.80 and 3 at 2.83 Å) and 4 Sc (3 at 3.02 and 1 at 3.05 Å)", "Sc3": "12 Ni (6 at 2.69, 3 at 2.85 and 3 at 3.02 Å), 1 Cu at 2.80 Å and 3 Sc at 3.02 Å", "Ni1": "6 Ni (3 at 2.37 and 3 at 2.39 Å), 3 Sc at 2.77 Å and 3 Cu at 2.78 Å [icosahedron]", "Ni2": "6 Ni (3 at 2.39 and 3 at 2.41 Å) and 6 Sc (3 at 2.80 and 3 at 2.85 Å) [icosahedron]", "Ni3": "6 Ni (2 at 2.37, 2 at 2.39 and 2 at 2.40 Å), 1 Cu at 2.71 Å and 5 Sc (2 at 2.79, 2 at 2.88 and 1 at 3.02 Å) [icosahedron]", "Ni4": "6 Ni (2 at 2.36, 1 at 2.37 and 3 at 2.41 Å), 4 Sc (1 at 2.67, 2 at 2.69 and 1 at 2.83 Å) and 2 Cu at 2.85 Å [icosahedron]", "Cu": "12 Ni (3 at 2.71, 3 at 2.78 and 6 at 2.85 Å) and 4 Sc (1 at 2.80 and 3 at 2.85 Å)"}, "lowest_mixture_of_other_formulas": [{"formula": "ScNi3", "space_group": "R-3m", "share_of_atoms": 0.667, "formation_energy_eV_per_atom": -0.401, "structure_is_by_analogy": true}, {"formula": "ScNi2", "space_group": "Fd-3m", "share_of_atoms": 0.25, "formation_energy_eV_per_atom": -0.488, "structure_is_from": "the Materials Project"}, {"formula": "Cu", "share_of_atoms": 0.083}], "energy_above_that_mixture_meV_per_atom": -7}, "notes_on_the_results": {"notes": ["The relaxed crystal is itself among the listed phases, one from OQMD.", "Weak moments appear on a coarse mesh of k-points, but not on the finest."]}, "run_times": {"relaxation_and_ground_state": ["The learned potential PET-OMat, first guess at the structure, which DFT may not use (12 atoms): 11 s on 4 vCPUs (AMD EPYC).", "r²SCAN single point, 13 runs (12 atoms): from 21 s (256 k-points, light settings) to 76 s (256 k-points, spin-polarised, light settings) on 4 vCPUs (AMD EPYC), summing to 8.8 min.", "r²SCAN single point, 8 runs (spin-polarised): from 23 s (12 atoms, 256 k-points, light settings) to 94 s (24 atoms, 128 k-points, light settings) on 16 vCPUs (AMD EPYC), summing to 7.0 min.", "r²SCAN relaxation (12 atoms, 256 k-points, spin-polarised, 4 steps): 19 s on 16 vCPUs (AMD EPYC).", "r²SCAN single point with band energies (12 atoms, 256 k-points, bands at 154 k-points): 17 s on 16 vCPUs (AMD EPYC).", "Together these used 2.6 vCPU-hours."]}}